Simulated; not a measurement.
{"formula": "AgMn(IO3)4", "space_group": "P-1", "property": "relaxed structure and formation energy", "method": {"name": "r²SCAN+rVV10", "program": "our DFT code", "known_error": "On layered crystals in our tests, it missed measured formation enthalpies by 0.08 eV per atom and volumes by 1.9% on average. Its competing phases and elements may have used any of our builds. Put on one zero, their energies agreed within 0.13 meV per atom in nine of ten, but about one magnetic run in fifty ended in another state."}, "notes": ["The values with spin–orbit coupling rest on a further run, with no atom moved and the spins started along c. All the others leave it out. In our tests on six compounds, our DFT code and VASP differed by 0.01 eV per atom on average in the coupling's effect on the formation energy.", "The hull is built from a list of measured and predicted phases of these elements, in the same method. Most of those were relaxed by a learned potential and then loosely by DFT, which in a few left the potential's cell as it was.", "In our tests the cohesive energies of 22 transition metals missed by 0.4 eV per atom on average, and a compound carries its elements' errors in proportion.", "A label such as I1 counts that element's sites, in the structure's order.", "Our list of phases has no other structure of this formula, so none was compared.", "Its gap is called direct or indirect in the zone of the magnetic cell, which is twice as large as the crystal's primitive cell and folds its bands.", "Without a U, the gap in r²SCAN+rVV10 of a compound with moments on an open d shell can be several times too narrow.", "r²SCAN+rVV10 can choose the wrong magnetic order, or give one to a crystal that really has none."], "structure": {"cell": {"a": 6.995, "b": 7.587, "c": 10.173, "alpha": 89.86, "beta": 103.11, "gamma": 100.49}, "sites": [["Ag", "2i", 0.1072, 0.1463, 0.4189], ["Mn", "2i", 0.4184, 0.0062, 0.7237], ["I", "2i", 0.1541, 0.3146, 0.7522], ["I", "2i", 0.2403, 0.7692, 0.0156], ["I", "2i", 0.2922, 0.2755, 0.1412], ["I", "2i", 0.3515, 0.6599, 0.4917], ["O", "2i", 0.0628, 0.2851, 0.194], ["O", "2i", 0.1032, 0.7192, 0.238], ["O", "2i", 0.1151, 0.3892, 0.5795], ["O", "2i", 0.1594, 0.0792, 0.7013], ["O", "2i", 0.1832, 0.1527, 0.981], ["O", "2i", 0.2185, 0.5301, 0.9922], ["O", "2i", 0.2666, 0.8118, 0.6002], ["O", "2i", 0.3343, 0.0753, 0.2461], ["O", "2i", 0.3793, 0.831, 0.8865], ["O", "2i", 0.4573, 0.1737, 0.5562], ["O", "2i", 0.4667, 0.7875, 0.1579], ["O", "2i", 0.4743, 0.4312, 0.3734]], "relaxed_in": "r²SCAN+rVV10", "before_relaxation": {"source": "a measured one from the Crystallography Open Database", "space_group": "P-1", "cell": {"a": 7.11, "b": 7.675, "c": 10.243, "alpha": 90.08, "beta": 103.55, "gamma": 99.57}, "sites": [["Ag", "2i", 0.1086, 0.1563, 0.4171], ["Mn", "2i", 0.4163, 0.0073, 0.7238], ["I", "2i", 0.1475, 0.312, 0.7509], ["I", "2i", 0.2466, 0.7692, 0.0144], ["I", "2i", 0.2895, 0.27, 0.1417], ["I", "2i", 0.3554, 0.6651, 0.4927], ["O", "2i", 0.0677, 0.2848, 0.1947], ["O", "2i", 0.1046, 0.7249, 0.2407], ["O", "2i", 0.1158, 0.3975, 0.5847], ["O", "2i", 0.1624, 0.0837, 0.6967], ["O", "2i", 0.1828, 0.149, 0.984], ["O", "2i", 0.224, 0.535, 0.9927], ["O", "2i", 0.269, 0.819, 0.5948], ["O", "2i", 0.3402, 0.0753, 0.2463], ["O", "2i", 0.3734, 0.828, 0.8829], ["O", "2i", 0.4619, 0.1772, 0.5602], ["O", "2i", 0.4713, 0.7915, 0.1543], ["O", "2i", 0.4733, 0.4254, 0.3742]]}}, "values": {"formation_energy_eV_per_atom": -0.6, "energy_above_hull_meV_per_atom": 6, "cohesive_energy_eV_per_atom": 3.19, "band_gap_eV": 1.43, "gap_is_direct": true, "least_direct_gap_eV": 1.43, "density_g_per_cm3": 5.54, "volume_Å3_per_atom": 14.35, "magnetic_order": "antiferromagnetic", "kind_of_order_is_decided_in_this_method": true, "net_moment_μB_per_formula_unit": 0.0, "formation_energy_with_spin_orbit_eV_per_atom": -0.586, "band_gap_with_spin_orbit_eV": 1.43, "dimensions_of_bonding": 3, "is_polar": false, "nearest_neighbours_Å": {"I–O": 1.8, "Mn–O": 1.9, "Ag–O": 2.39}, "neighbours": {"Ag": "7 O at 2.39 to 2.87 Å and 1 Ag at 3.13 Å [1 more O at 3.16 Å]", "Mn": "6 O at 1.90 to 2.16 Å [MnO₆ octahedron, uneven bonds, angles 81 to 98°]", "I1, I2 and I3": "3 O at 1.80 to 1.88 Å [IO₃ trigonal pyramid]", "I4": "4 O (3 at 1.82 to 1.86 and 1 at 2.49 Å) [IO₃ trigonal pyramid]", "O1 and O3": "1 I at 1.82 Å and 1 Ag at 2.45 to 2.49 Å (I–O–Ag 105 to 112°)", "O2, O5 and O6": "1 I at 1.80 to 1.81 Å", "O4": "1 I at 1.87 Å, 1 Mn at 1.95 Å (I–O–Mn 118°) and 2 Ag at 2.39 and 2.87 Å", "O7 and O8": "1 I at 1.86 to 1.88 Å, 1 Mn at 1.90 to 1.93 Å (I–O–Mn 121 to 130°) and 1 Ag at 2.65 to 2.74 Å", "O9": "1 I at 1.82 Å and 1 Mn at 2.16 Å (I–O–Mn 146°)", "O10": "1 I at 1.82 Å, 1 Mn at 2.16 Å (I–O–Mn 139°) and 1 Ag at 2.50 Å", "O11": "1 I at 1.87 Å and 1 Mn at 1.91 Å (I–O–Mn 125°)", "O12": "2 I at 1.84 and 2.49 Å (104° apart)"}, "shortest_distances_of_other_pairs_Å": {"Ag–Mn": 3.61}, "lowest_mixture_of_other_formulas": [{"formula": "I2O5", "space_group": "P2_1/c", "share_of_atoms": 0.544, "formation_energy_eV_per_atom": -0.289, "structure_is_from": "the Materials Project"}, {"formula": "AgIO3", "space_group": "Pbca", "share_of_atoms": 0.278, "formation_energy_eV_per_atom": -0.369, "structure_is_from": "the Materials Project"}, {"formula": "MnO2", "space_group": "P4_2/mnm", "share_of_atoms": 0.167, "formation_energy_eV_per_atom": -2.078, "structure_is_from": "the Materials Project"}, {"formula": "I2", "share_of_atoms": 0.011}], "energy_above_that_mixture_meV_per_atom": 6}, "measured": ["Measured at an unlisted temperature: a = 7.110 Å, b = 7.675 Å, c = 10.243 Å, α = 90.08°, β = 103.55° and γ = 99.57° (Xu et al., CrystEngComm, 2013; COD 7211057). The relaxed volume is 3.5% smaller. In the measured cell, the relaxed fractional coordinates put every atom within 0.09 Å of its measured place.", "Measured: volume 14.87 Å³/atom (293 K, diffraction)."], "notes_on_the_results": {"notes": ["DFT reaches this structure both by itself and after a learned potential has taken the relaxation's first steps. No distortion of lower symmetry was looked for, except any that an order of spins or orbitals brings, so the crystal may be unstable against one.", "Through its 7 O, Ag shares edges with 1 Ag, 2 Mn and 2 I, and corners with 1 Mn and 3 I. Through its 6 O, Mn shares edges with 2 Ag, and corners with 1 Ag and 6 I. Through its 3 to 4 O, each I shares edges with 0 to 1 Ag and 0 to 1 I, and corners with 0 to 2 Ag and 1 to 2 Mn.", "The strongest bonds, judged by their lengths, form a three-dimensional network, which would be layers without the I–O bonds of 2.49 Å or more.", "The formation energy is relative to fcc Ag, antiferromagnetic δ-Mn (lower in r²SCAN+rVV10 than its usual form), solid I₂ and O₂ molecules.", "The relaxed crystal is itself among the listed phases, and the Materials Project or the COD lists a sample in its space group."]}, "run_times": {"relaxation_and_ground_state": ["The learned potential PET-OMat, first guess at the structure, which DFT may not use (36 atoms): 10 s on 4 vCPUs (Intel Xeon).", "Our DFT code, r²SCAN+rVV10 single point, 25 runs (spin-polarised): from 11 s (36 atoms, 24 k-points, light settings) to 1.9 min (72 atoms, 45 k-points) on 16 vCPUs (AMD EPYC), summing to 14 min.", "Our DFT code, r²SCAN+rVV10 relaxation, 2 runs (36 atoms, spin-polarised): 33 s (12 k-points, 8 steps) and 76 s (24 k-points, 11 steps) on 16 vCPUs (AMD EPYC).", "Our DFT code, r²SCAN+rVV10 single point with band energies, 3 runs (72 atoms, spin-polarised): from 73 s (8 k-points, bands at 15 k-points) to 4.2 min (45 k-points, bands at 78 k-points) on 16 vCPUs (AMD EPYC), summing to 8.1 min.", "Our DFT code, r²SCAN+rVV10+SOC single point with band energies (72 atoms, 8 k-points, bands at 15 k-points): 3.9 min on 16 vCPUs (AMD EPYC).", "Together these used 7.3 vCPU-hours."]}}